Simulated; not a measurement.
{"film": "ScSi", "face": "ScSi(010)", "precursor": "Sc(N(CH3)2)3", "co_reactants": ["SiH4"], "about": "A calculated cycle of thermal atomic layer deposition (ALD), in growth on one face of the film itself, so it says nothing of nucleation on another material. Its values are calculated, and use a measurement only where they say so. The precursor and the process may never have been tried, and volatility wasn't calculated. * marks an adsorbed species, (g) a gas and (s) a solid. Formulas show which atoms are joined, and no multiple bonds.", "caveat": "In rev-vdW-DF2's tests of this slab with Cl, CO and an adatom, a finer k-mesh than the energies' moved an energy of adsorption by up to 0.01 eV (0.6%), a wider cell (where the site was the same) by 0.007 eV (0.3%), and more held layers by 0.02 eV (1.1%), where the percentages are of those energies' mean size. Its low work function can bring the program's warning of density in the vacuum, but 7.5 Å more vacuum moved the energies of HN(CH₃)₂, CH₃ and Br by at most 0.001 eV (0.1% of their binding).", "series": ["Thermal ALD on ScSi(010) with SiH4, in which the metal's precursor changes", "Thermal ALD on ScSi(010) from Sc(N(CH3)2)3, in which the co-reactant changes", "Thermal ALD from Sc(N(CH3)2)3 and SiH4, in which the film or its face changes"], "conditions": "Sc(N(CH3)2)3 at 10 Pa for 2 s, then SiH4 at 100 Pa for 10 s, each followed by 5 s in vacuum. Single Sc(N(CH3)2)3 units are in equilibrium with larger molecules, which are taken to land as such units with no barrier.", "method": {"slab": "The slab was cut from the crystal at rev-vdW-DF2's lattice (a = 3.975, b = 9.870, c = 3.658 Å), and is 7.6 Å thick, with its lowest 50% of atoms held and Sc and Si outermost. In rev-vdW-DF2 it had the lowest surface energy of 26 endings of 9 low-index faces that aren't polar, each in its smallest cell, at chemical potentials midway between those of the film's equilibria with its two neighbouring solids.", "dft": "Plane-wave PAW DFT in our DFT code. Each adsorbed fragment and each step was calculated alone on a slab about 11 to 14 Å wide. Learned potentials proposed poses and paths, and rev-vdW-DF2 gave the structures and the adsorbates' harmonic vibrations. r²SCAN+rVV10, optB88-vdW and RPBE are single points on those. optB88-vdW is close kin to rev-vdW-DF2, so their agreement shows little. RPBE has no dispersion, and can leave a molecule unbound on those structures, which acts as a false barrier to its landing, so its kinetics means little for bulky precursors.", "network": "The steps were listed by rule: the loss of each ligand, the scissions of small fragments, chosen transfers of H and of ligands, and the ways to volatile products. A step outside that list may be faster. A metal complex or silane that any of our cycles doses is taken only in the pose in which it lands, even where a step makes it on the face. Some have a form that is lower by 0.2 to about 2 eV, so such a step can be far too slow. A larger ligand breaks down only by the one or two routes that a rough search with the learned potential PET-MAD found easiest, and takes H in one order. That choice matters: for one Ru precursor, adding other cycles' carbon fragments cut the growth 7 to 600 times, and the precursor's own deposition thousands of times.", "rates": "Harmonic transition-state theory, on the adsorbates' own modes less a saddle's lowest, with those under 50 cm⁻¹ raised to that, and ideal gases with their full entropy. There's no tunnelling, and equivalent paths count once. Diffusion and a molecule's landing in its adsorbed state are assumed to have no barrier. An atom joins or leaves a solid, with no barrier, as a bare adatom. On a flat face a lone one usually lies well above the solid, so the last ligand may leave more easily at a real step or island. A metal atom can also do so with one of the face's O, as at a kink, and in a further run with one halogen. Either can give etching, which may or may not be real. Where DFT's layers of a compound film's own elements, or of Al or Zn, gather into islands, atoms also pass straight between those and the solids, which can speed etching as well as growth, though a step's values are a lone adatom's. Other atoms first have to leave theirs.", "simulation": "Our own mean-field rate equations, with 15 sites a nm² and nothing fitted to measurements, ran from the clean face for up to 100 cycles. Residues can go on building up for thousands, so even a growth that isn't marked as still changing may later fall, or stop. By-products never return, one with a metal, Si or B but no C or H leaves no faster than its vapour pressure in that functional allows (where it isn't also a reactant, and the calculated solids and 100 Pa of O2 can make it up; RPBE's is often many powers of ten above the others', and can give false etching), and the face keeps its structure. In a cycle, residues stay on top and block the face, and a solid that their chemical potentials favour is only noted. The precursor was also run by itself, on the steps that all its cycles on this face share, and once more with its metal's carbides, nitrides, oxides and phosphides free to grow and one atomic layer of the film within reach. Any carbon of its own can also become graphite, with no barrier, in a third such run, and in no other. In those three its own O, and its N except on a nitride, are crowded as its other fragments are. No other solid has a surface of its own, so the model can miss the growth of an oxide that ends a real window. The cycles ended sooner only where they repeated exactly, or were very slow to integrate. Any others are marked as still changing if their deposit varied by over 5% plus 0.005 atoms a nm² in the last 30, unless they swing. A swing's mean can depend on the time steps. The metal and each calculated compound of the film's two elements can grow, with no barrier to nucleation or to mixing, though a bare metal atom reaches a compound only through its pure solid, and one atomic layer of the earlier film can react in each cycle, or in the whole of a reactant's run by itself. Many windows rest on that depth. Si or B that nothing takes up stays adsorbed, so its dose limits itself by assumption. Bare foreign adatoms that are under 1e-20 a site name no solid, unless the face also holds islands of them, or bare carbon chains.", "crowding": "A fragment's binding weakens as in DFT's layers of it, or of one with the same two or more atoms other than H, and steeply beyond the densest, which a small cell can make too sharp for a large ligand. Any other, and NH3, is raised by the layer's spreading pressure times its van der Waals footprint, and if it's volatile by at most its binding. Any attraction in DFT's layers is left out, unless single atoms gather into islands. A gas with a calculated vapour pressure counts as volatile above 1e-4 Pa, a sharp switch that can itself start or stop the growth. Only this cycle's own layers lend their curves, so another cycle on this face may crowd the same fragment differently. A molecule that may lie on top of the layer takes almost no room, so one that evaporates slowly can pile up past a layer. A metal complex's saddle is raised as its reactants are, and any other by the mean of its two sides. There are no hydrogen bonds between unlike species, so NH3 and H2O are hindered too much. In 5678 of our rev-vdW-DF2 calculations of a fragment or a saddle in a layer of another, made after this rule was chosen, the mean rise was 0.52 eV, and 0.80 eV by this rule, whose mean error was 0.50 eV (77% of the rises' mean size). 40% of those layers were of O, CO, Cl or F, and 75% on pure metals. A full layer can jam, since a step's products need their whole size in it, which can give a false lack of growth. Growth can be very sensitive to those sizes: making one residue 7% smaller cut one cycle's a hundredfold, and giving fragments that differ only in H their own sizes, in place of one, moved some onsets by over 200 K, in several functionals alike. The model also assumes that H crowds only H, that bare metal atoms crowd only each other, that a co-reactant's own O, N, halogen, Si, B, Al or Zn species crowd only each other (but for O beside a halide or oxide precursor), and that all the rest crowd each other. In DFT's layers those groups do crowd each other. The assumption stands in for a real layer's defects and for reactions on top of it, so the groups' amounts can add up to more than a real face holds. One further run has a single group. Where a layer was calculated in two cells, and its lone fragment binds more strongly in the wider one than in the narrower, that gain is left out, as is any smaller repulsion."}, "checks_against_measurements": ["This model missed our pass mark against published processes (70% of each outcome right, and temperatures within 50 K, better than guessing their median and 75% in order). So did an earlier version, whose cases guided its changes. It ran at its own doses, on flat faces, and is fitted to no case, but wasn't built blind to any. Growth counted, self-limited or not, at any temperature that the paper tried, unless one foreign solid stayed favoured. The figures are rev-vdW-DF2's. Its new cases are too few for a pass. Of 6 processes that grew the metal, it grew it in 3, but all of those are just old cases with one more dose. In 6 that grew an oxide or a nitride, it grew no metal, but nothing else either. For 7 precursors, its temperatures of decomposition were a mean 219 K from the published ones (42% of the absolute temperature; +162 K with its sign), or 120 K (23%; +40 K) if their carbon can become graphite, against 85 K for guessing their median. Many of the published ones are only upper bounds, and one is disputed. On the old cases, which are no test of the changes, it grew the metal in 19 of the 24 that did (RPBE in 4, and rev-vdW-DF2 in 2 if every adsorbate crowds every other), and wrongly in 3 of the 11 that didn't. It was off by 78 K (16%; +58 K) in 18 lowest reported temperatures of growth, against 47 K for guessing, and by 267 K (50%; +255 K) in 8 of decomposition, or 126 K (24%; +37 K) with graphite, against 86 K. Temperatures outside 50 to 650 °C count as those ends, and without graphite 9 of the 15 precursors didn't decompose below 650 °C. Most of the processes that grew the metal burn the ligands of Ru, Rh or Ir, and none confirms the model's growth from a chloride, or of a silicide or an aluminide.", "The model also missed our pass mark on published processes for Co, Cu, Ni, Pt, W and four nitrides, with no silicide or aluminide among them. They were listed beforehand, but the model was then changed after runs on closely related cycles, and a few weren't calculated. In rev-vdW-DF2 it grew the metal in 13 of 15 that did (7 if every adsorbate crowds every other, and 4 in RPBE), though two of those were only a Cu precursor's own decomposition. The count stayed at 13 until more of nitrogen's steps were added, which made it 14, but that came after these results had been seen, so the gain is no test. It grew the metal in just 2 of 12 more that had been set aside as poorer tests. It grew a conducting nitride in 2 of 10 that did, and only from 450 °C. Of 28 that gave an oxide, another nitride or nothing, it wrongly grew the conductor in 11 (4 with that crowding), and nothing in 14. With O₂ or O₃ as the only co-reactant, all 12 processes of Co, Cu, Ni and W really gave oxides, but it gave the metal in 7. It was off by a mean 122 K (23% of the absolute temperature; +89 K with its sign) in 11 lowest reported temperatures of growth, most of all on the nitrides, against 79 K for guessing their median. In 11 temperatures of decomposition, many only bounds and none on Cu or Ni, it was off by 264 K (51%; +264 K), or 135 K (26%; +84 K) with graphite, against 66 K. Those figures count as 650 °C the 2 that didn't grow below that, and the 7 that didn't decompose (1 with graphite).", "Against the tabulated enthalpies of 26 whole reactions of 12 precursors (halides, carbonyls and RuO₄), for each molecule of precursor, the mean absolute error was 1.57 eV (47% of the mean size) in rev-vdW-DF2, 1.59 (47%) in r²SCAN+rVV10, 1.94 (57%) in optB88-vdW and 1.76 (52%) in RPBE. Every one was too far uphill in every method, so the methods' spread doesn't show this error. VASP repeated three of them in all but RPBE, and was a further 0.05 to 0.36 eV uphill (2% to 13% of the error). In rev-vdW-DF2, 93 differences between them of over 0.3 eV (5.1 on average) were 15% off, and 95% had the right sign. So rev-vdW-DF2 missed our pass mark (0.5 eV and 15%). For 3 that burn two precursors' ligands, the mean absolute error was 5.53 eV (8.9% of the mean size) in rev-vdW-DF2, 4.46 (7.1%) in r²SCAN+rVV10, 5.67 (9.1%) in optB88-vdW and 4.88 (7.8%) in RPBE. So rev-vdW-DF2 missed our pass mark (the same).", "Against 15 barriers of small molecules on Ru, Rh, Ir and NiAl, derived from measurements (three are those of functionals that match molecular beams, one of them RPBE), the mean absolute error was 0.41 eV (46% of the mean size) in rev-vdW-DF2, 0.50 (55%) in r²SCAN+rVV10, 0.35 (39%) in optB88-vdW and 0.16 (18%) in RPBE. On average rev-vdW-DF2 put the 7 from the gas 0.56 eV (77%) too low, the 5 splittings on the surface 0.29 eV (31%) too low and the 3 recombinations 0.28 eV (22%) too high. In rev-vdW-DF2, 29 differences between them of over 0.2 eV (0.87 on average) were 58% off, and 86% had the right sign. So rev-vdW-DF2 missed our pass mark (0.2 eV and 25%, with differences under 50% off and 85% right in sign). RPBE met it. Trends between faces are barely tested. No measured case had a halogen, a precursor or a large ligand, or was on Mo or a silicide.", "Against 9 binding energies of H, O and small molecules on Ru, Rh and Ir, derived from measurements, the mean absolute error was 0.33 eV (29% of the mean size) in rev-vdW-DF2, 0.49 (43%) in r²SCAN+rVV10, 0.33 (29%) in optB88-vdW and 0.29 (25%) in RPBE. In rev-vdW-DF2, all of them were too strong. RPBE's error is mostly that of NH₃ and two alkanes, which it binds too weakly or not at all. In rev-vdW-DF2, 7 differences between them of over 0.2 eV (0.61 on average) were 25% off, and 100% had the right sign. So rev-vdW-DF2 missed our pass mark (0.2 eV and 25%, with differences under 50% off and 85% right in sign). Trends between faces are barely tested. No measured case had a halogen, a precursor or a large ligand, or was on Mo or a compound."], "this_network": {"fragments": 57, "steps": {"with a saddle": 87, "with no saddle on their lowest proposed path": 3, "with an estimated top": 1}, "layers": 16}, "how_steps_are_given": "Each functional's list is the reaction energy and the barrier (electronic, in eV), and log10 of the rate constant per second at 200, 300 and 400 °C. All are for the bare face, and count from reactants that lie apart, so crowding changes them. A rate is the constant times each reactant's coverage, and a landing's is for one site at its dose's pressure. The bonds and the prefactor are rev-vdW-DF2's, and the prefactor goes with the electronic barrier at 300 °C. The lists of fastest steps rank only scissions, chosen transfers and desorption, and not additions or most other reverse steps, which may be faster.", "cycle": {"simulation": "rev-vdW-DF2's at 475 °C", "outcome": "growth, with solid SiC favoured; the deposit rises steeply with a longer dose of Sc(N(CH3)2)3, to several layers; the precursor by itself deposits more if its residues can form Sc2C3", "its last cycle's balance for each Sc atom, to two figures, without traces but with side reactions, which an endless supply of gas can make huge": "0.2 [Sc(N(CH3)2)3]2(g) + 0.61 Sc(N(CH3)2)3(g) + SiH4(g) → ScSi(s) + 2.1 CH3NCH2(g) + 0.53 C2H2(g) + 0.69 HCN(g) + 4.8 H2(g) + 0.089 N2(g)", "route": "One closed route along that cycle's net flows, for one unit of ScSi. Others run beside it, so its net reaction needn't be the balance.", "net": {"reaction": "Sc(N(CH3)2)3(g) + SiH4(g) → ScSi(s) + 3 CH3NCH2(g) + 7/2 H2(g)", "electronic energy, and free energy at 200, 300 and 400 °C with each gas at 1 bar, in eV": {"rev-vdW-DF2": [2.61, -0.69, -1.27, -1.86], "r²SCAN+rVV10": [2.99, -0.31, -0.89, -1.48], "optB88-vdW": [2.78, -0.52, -1.1, -1.68], "RPBE": [2.42, -0.88, -1.46, -2.05]}, "agreement": "The functionals agree on the sign at 300 °C, where they differ by up to 0.57 eV, or 48% of its mean size.", "by_other_methods": {"about": "Enthalpy at 298 K, partly from measurement. The gases and the solid's free atoms are in each method, in Gaussians, with rev-vdW-DF2's vibrations. The atoms condense by their elements' measured enthalpies of sublimation (CRC Handbook, 2000), and a compound forms from its elements in rev-vdW-DF2. It has no spin–orbit coupling, whose lowering of a heavy atom would put deposition further downhill. No rate or simulation uses it. Against the tabulated enthalpies of 12 reductions of gaseous halides and oxides by H₂, the mean absolute error was 0.46 eV (20% of the mean size) in ωB97M-V, 0.55 (23%) in ωB97M(2) and 0.35 (15%) in CCSD(T). So ωB97M-V missed our pass mark (0.5 eV and 15%). On the 26 reactions by which the slabs' methods were checked, the mean absolute error was 0.72 eV (21% of the mean size) in ωB97M-V, 0.85 (25%) in ωB97M(2) and 0.32 (9.4%) in CCSD(T). On the 3 that burn ligands, the mean absolute error was 1.68 eV (2.7% of the mean size) in ωB97M-V, 1.68 (2.7%) in ωB97M(2) and 0.32 (2.1%) in CCSD(T) (on the 1 that gave a value). No scored case had Rh or Ir.", "enthalpy_at_25_°C_eV": {"CCSD(T)": 2.19, "ωB97M-V": 2.07, "ωB97M(2)": 2.11}}}, "doses": [{"dose": "Sc(N(CH3)2)3", "sum": "Sc(N(CH3)2)3(g) + Si* → ScSi(s) + 3 CH3NCH2(g) + 3/2 H2(g)", "steps": [{"step": "Sc(N(CH3)2)3(g) → Sc(N(CH3)2)3*", "rev-vdW-DF2": [-3.82, 0.0, -2.1, 0.1, 1.5], "r²SCAN+rVV10": [-4.07, 0.0, -3.2, -0.9, 0.7], "optB88-vdW": [-4.04, 0.0, -3.0, -0.7, 0.9], "RPBE": [-1.7, 0.0, 3.2, 3.7, 3.7]}, {"step": "Sc(N(CH3)2)3* → Sc(CH3NCH2)(N(CH3)2)2* + H*", "rev-vdW-DF2": [-0.55, 0.78, 5.7, 6.9, 7.7], "r²SCAN+rVV10": [-0.61, 0.82, 5.4, 6.6, 7.5], "optB88-vdW": [-0.59, 0.79, 5.7, 6.9, 7.7], "RPBE": [-0.46, 0.88, 4.7, 6.1, 7.0], "bonds_at_the_saddle": "C–H 1.60 Å", "log10_prefactor": 13.8}, {"step": "Sc(CH3NCH2)(N(CH3)2)2* → Sc(N(CH3)2)2* + CH3NCH2*", "note": "In DFT further bonds parted beyond its top.", "rev-vdW-DF2": [1.58, 1.84, -4.8, -1.5, 0.8], "r²SCAN+rVV10": [1.68, 1.94, -5.8, -2.3, 0.1], "optB88-vdW": [1.65, 1.86, -5.0, -1.6, 0.7], "RPBE": [1.34, 1.61, -2.3, 0.6, 2.6], "bonds_at_the_saddle": "Sc–C 3.20 Å", "log10_prefactor": 14.7}, {"step": "Sc(N(CH3)2)2* → Sc(CH3NCH2)(N(CH3)2)* + H*", "rev-vdW-DF2": [-0.44, 0.54, 8.7, 9.4, 10.0], "r²SCAN+rVV10": [-0.5, 0.67, 7.3, 8.3, 9.0], "optB88-vdW": [-0.49, 0.55, 8.6, 9.3, 9.9], "RPBE": [-0.41, 0.64, 7.6, 8.6, 9.2], "bonds_at_the_saddle": "C–H 1.59 Å", "log10_prefactor": 14.2}, {"step": "Sc(CH3NCH2)(N(CH3)2)* → Sc(N(CH3)2)* + CH3NCH2*", "rev-vdW-DF2": [1.66, 2.06, -8.5, -4.7, -2.0], "r²SCAN+rVV10": [1.78, 2.24, -10.5, -6.3, -3.4], "optB88-vdW": [1.68, 2.04, -8.3, -4.6, -1.9], "RPBE": [1.43, 2.05, -8.5, -4.7, -2.0], "bonds_at_the_saddle": "Sc–N 3.92 Å", "log10_prefactor": 13.4}, {"step": "Sc(N(CH3)2)* → Sc(CH3NCH2)* + H*", "rev-vdW-DF2": [-0.46, 0.61, 7.7, 8.6, 9.2], "r²SCAN+rVV10": [-0.51, 0.68, 7.0, 8.0, 8.7], "optB88-vdW": [-0.48, 0.64, 7.4, 8.4, 9.0], "RPBE": [-0.33, 0.71, 6.7, 7.7, 8.5], "bonds_at_the_saddle": "C–H 1.63 Å", "log10_prefactor": 14.0}, {"step": "Sc(CH3NCH2)* → Sc* + CH3NCH2*", "rev-vdW-DF2": [1.58, 1.85, -5.8, -2.4, 0.0], "r²SCAN+rVV10": [1.81, 2.03, -7.6, -3.9, -1.3], "optB88-vdW": [1.57, 1.82, -5.4, -2.1, 0.2], "RPBE": [1.43, 1.75, -4.6, -1.4, 0.8], "bonds_at_the_saddle": "Sc–C 3.11 Å", "log10_prefactor": 13.9}, {"step": "CH3NCH2* → CH3NCH2(g)", "times": "3", "rev-vdW-DF2": [1.74, 1.74, -1.5, 1.6, 3.9], "r²SCAN+rVV10": [1.85, 1.85, -2.7, 0.7, 3.0], "optB88-vdW": [1.81, 1.81, -2.3, 1.0, 3.3], "RPBE": [1.07, 1.07, 5.5, 7.5, 8.8], "log10_prefactor": 16.9}, {"step": "2 H* → H2*", "times": "3/2", "rev-vdW-DF2": [0.55, 1.13, 2.1, 4.2, 5.7], "r²SCAN+rVV10": [0.62, 1.21, 1.3, 3.5, 5.1], "optB88-vdW": [0.6, 1.19, 1.5, 3.7, 5.2], "RPBE": [0.55, 1.19, 1.5, 3.7, 5.2], "bonds_at_the_saddle": "H–H 1.36 Å", "log10_prefactor": 14.1}, {"step": "H2* → H2(g)", "times": "3/2", "rev-vdW-DF2": [0.22, 0.22, 11.9, 12.1, 12.3], "r²SCAN+rVV10": [0.24, 0.24, 11.7, 11.9, 12.1], "optB88-vdW": [0.22, 0.22, 11.8, 12.1, 12.2], "RPBE": [0.05, 0.05, 13.0, 13.1, 13.1], "log10_prefactor": 14.0}, {"step": "Sc* → Sc(s)", "reaction_energy_eV": {"rev-vdW-DF2": -1.38, "r²SCAN+rVV10": -1.45, "optB88-vdW": -1.35, "RPBE": -1.39}}, {"step": "Sc(s) + Si* → ScSi(s)", "reaction_energy_eV": {"rev-vdW-DF2": -1.31, "r²SCAN+rVV10": -1.31, "optB88-vdW": -1.24, "RPBE": -1.1}}]}, {"dose": "SiH4", "sum": "SiH4(g) → 2 H2(g) + Si*", "steps": [{"step": "SiH4(g) → SiH4*", "rev-vdW-DF2": [-1.08, 0.0, 5.2, 5.1, 5.1], "r²SCAN+rVV10": [-1.17, 0.0, 5.2, 5.1, 5.1], "optB88-vdW": [-1.11, 0.0, 5.2, 5.1, 5.1], "RPBE": [-0.63, 0.0, 5.2, 5.1, 5.1]}, {"step": "SiH4* → SiH3* + H*", "rev-vdW-DF2": [-0.27, 0.28, 10.5, 11.0, 11.2], "r²SCAN+rVV10": [-0.27, 0.33, 10.0, 10.5, 10.8], "optB88-vdW": [-0.31, 0.3, 10.3, 10.7, 11.1], "RPBE": [-0.31, 0.31, 10.3, 10.7, 11.0], "bonds_at_the_saddle": "Si–H 2.06 Å", "log10_prefactor": 13.4}, {"step": "SiH3* → SiH2* + H*", "rev-vdW-DF2": [-0.17, 0.23, 10.7, 10.9, 11.1], "r²SCAN+rVV10": [-0.18, 0.24, 10.5, 10.8, 11.0], "optB88-vdW": [-0.1, 0.31, 9.8, 10.2, 10.5], "RPBE": [-0.03, 0.41, 8.7, 9.3, 9.7], "bonds_at_the_saddle": "Si–H 1.97 Å", "log10_prefactor": 12.9}, {"step": "SiH2* → SiH* + H*", "rev-vdW-DF2": [-0.46, 0.2, 11.2, 11.6, 11.8], "r²SCAN+rVV10": [-0.52, 0.22, 11.0, 11.4, 11.7], "optB88-vdW": [-0.5, 0.22, 11.1, 11.5, 11.7], "RPBE": [-0.5, 0.22, 11.0, 11.4, 11.7], "bonds_at_the_saddle": "Si–H 2.05 Å", "log10_prefactor": 13.3}, {"step": "SiH* → Si* + H*", "rev-vdW-DF2": [-0.17, 0.4, 9.0, 9.7, 10.2], "r²SCAN+rVV10": [-0.24, 0.42, 8.8, 9.5, 10.1], "optB88-vdW": [-0.21, 0.41, 8.9, 9.6, 10.1], "RPBE": [-0.25, 0.41, 8.9, 9.6, 10.2], "bonds_at_the_saddle": "Si–H 2.40 Å", "log10_prefactor": 13.2}, {"step": "2 H* → H2*", "times": "2", "values": "as above"}, {"step": "H2* → H2(g)", "times": "2", "values": "as above"}]}]}, "competing_reactions": {"fastest_steps_of_each_reactant_and_ligand": {"Sc(N(CH3)2)3*": [{"step": "Sc(N(CH3)2)3* → Sc(CH3NCH2)(N(CH3)2)2* + H*", "values": "as above"}, {"step": "Sc(N(CH3)2)3* → Sc(N(CH3)2)2* + N(CH3)2*", "rev-vdW-DF2": [0.78, 0.94, 3.4, 5.1, 6.3], "r²SCAN+rVV10": [0.79, 1.04, 2.3, 4.2, 5.5], "optB88-vdW": [0.81, 0.96, 3.1, 4.9, 6.1], "RPBE": [0.58, 0.82, 4.6, 6.1, 7.1], "bonds_at_the_saddle": "Sc–N 4.00 Å", "log10_prefactor": 13.3}, {"step": "Sc(N(CH3)2)3* + H* → Sc(N(CH3)2)2* + HN(CH3)2*", "note": "Its top is the highest of several saddles.", "rev-vdW-DF2": [1.15, 1.74, -7.6, -4.0, -1.6], "r²SCAN+rVV10": [1.17, 1.77, -7.9, -4.3, -1.8], "optB88-vdW": [1.28, 1.85, -8.7, -4.9, -2.3], "RPBE": [0.9, 1.61, -6.1, -2.8, -0.5], "bonds_at_the_saddle": "Sc–N 3.33 Å, N–H 1.05 Å", "log10_prefactor": 11.3}, {"step": "Sc(N(CH3)2)3* → Sc(N(CH3)2)3(g)", "rev-vdW-DF2": [3.82, 3.82, -20.5, -13.5, -8.7], "r²SCAN+rVV10": [4.07, 4.07, -23.2, -15.7, -10.5], "optB88-vdW": [4.04, 4.04, -22.8, -15.4, -10.3], "RPBE": [1.7, 1.7, 2.1, 5.1, 7.2], "log10_prefactor": 20.1}], "SiH4*": [{"step": "SiH4* → SiH3* + H*", "values": "as above"}, {"step": "SiH4* → SiH4(g)", "rev-vdW-DF2": [1.08, 1.08, 4.1, 6.0, 7.4], "r²SCAN+rVV10": [1.17, 1.17, 3.1, 5.2, 6.7], "optB88-vdW": [1.11, 1.11, 3.8, 5.8, 7.2], "RPBE": [0.63, 0.63, 8.9, 10.0, 10.8], "log10_prefactor": 15.6}], "N(CH3)2*": [{"step": "N(CH3)2* → CH3NCH2* + H*", "rev-vdW-DF2": [0.26, 0.97, 4.3, 5.8, 6.9], "r²SCAN+rVV10": [0.28, 1.07, 3.2, 4.9, 6.1], "optB88-vdW": [0.25, 1.0, 4.0, 5.5, 6.6], "RPBE": [0.3, 1.15, 2.3, 4.2, 5.5], "bonds_at_the_saddle": "C–H 1.92 Å", "log10_prefactor": 14.3}]}, "the_precursor_alone": {"about": "One dose and purge of the precursor on the clean face at 400 °C, in rev-vdW-DF2's simulation.", "gases_given_off_less_taken_up_per_nm2": {"H2(g)": 2.9, "CH3NCH2(g)": 1.9, "[Sc(N(CH3)2)3]2(g)": -0.75, "Sc(N(CH3)2)3(g)": -0.55, "HCN(g)": 0.22}, "left_on_each_nm2": {"Sc(CH3NCH2)(N(CH3)2)*": 1.9, "C*": 0.26, "CN*": 0.095, "C2*": 0.062}, "one_of_its_routes": "[Sc(N(CH3)2)3]2(g) → 2 Sc(CH3NCH2)(N(CH3)2)* + 2 CH3NCH2(g) + 2 H2(g)", "steps": [{"step": "[Sc(N(CH3)2)3]2(g) → 2 Sc(N(CH3)2)3*", "rev-vdW-DF2": [-5.22, 0.0, 3.6, 3.6, 3.6], "r²SCAN+rVV10": [-5.5, 0.0, 3.6, 3.6, 3.6], "optB88-vdW": [-5.48, 0.0, 3.6, 3.6, 3.6], "RPBE": [-1.98, 0.0, 3.5, 2.1, 0.3]}, {"step": "Sc(N(CH3)2)3* → Sc(CH3NCH2)(N(CH3)2)2* + H*", "times": "2", "values": "as above"}, {"step": "Sc(CH3NCH2)(N(CH3)2)2* → Sc(N(CH3)2)2* + CH3NCH2*", "times": "2", "values": "as above"}, {"step": "Sc(N(CH3)2)2* → Sc(CH3NCH2)(N(CH3)2)* + H*", "times": "2", "values": "as above"}, {"step": "CH3NCH2* → CH3NCH2(g)", "times": "2", "values": "as above"}, {"step": "2 H* → H2*", "times": "2", "values": "as above"}, {"step": "H2* → H2(g)", "times": "2", "values": "as above"}]}, "by_thermodynamics": {"about": "Each reactant's most favourable overall reaction by itself or with the film, whatever its rate, among the calculated solids and this network's gases, by rev-vdW-DF2's free energy at 300 °C.", "Sc(N(CH3)2)3": {"reaction": "12 ScSi(s) + [Sc(N(CH3)2)3]2(g) → 8 ScH2(s) + 6 ScN(s) + 12 SiC(s) + 10 H2(g)", "electronic energy, and free energy at 200, 300 and 400 °C with each gas at 1 bar, in eV": {"rev-vdW-DF2": [-18.62, -25.18, -25.76, -26.37], "r²SCAN+rVV10": [-20.47, -27.03, -27.61, -28.22], "optB88-vdW": [-20.53, -27.1, -27.67, -28.29], "RPBE": [-9.55, -16.12, -16.69, -17.31]}, "agreement": "The functionals agree on the sign at 300 °C, where they differ by up to 10.98 eV, or 45% of its mean size."}, "SiH4": {"reaction": "SiH4(g) → Si(s) + 2 H2(g)", "electronic energy, and free energy at 200, 300 and 400 °C with each gas at 1 bar, in eV": {"rev-vdW-DF2": [-0.24, -0.74, -0.84, -0.94], "r²SCAN+rVV10": [-0.18, -0.69, -0.78, -0.88], "optB88-vdW": [-0.2, -0.7, -0.8, -0.9], "RPBE": [0.0, -0.51, -0.6, -0.7]}, "agreement": "The functionals agree on the sign at 300 °C, where they differ by up to 0.24 eV, or 32% of its mean size."}}, "decomposition_in_the_gas": {"method": "Single points in Gaussian bases in our DFT code, on PBE0-D3(BJ) structures, for the single steps that a search with the learned potential OrbMol-v2 found likeliest. Saddles have transition-state theory's rates, and bonds that break without one a ceiling, from rejoining at every collision. The rates are for 10 Pa of the vapour in 100 Pa of N2, and are forward ones alone, so less is lost where the products rejoin. Surfaces, chains and routes of several steps aren't counted, and can be far faster. Against 5 measured rates of silanes' and aluminium alkyls' eliminations at high pressure, the rates were off by a mean factor of 18.1 in ωB97M-V, 19.8 in PBE0-D3(BJ) and 86.0 in r²SCAN-D4. As free-energy barriers, in ωB97M-V, 8 differences between them of over 0.2 eV (0.68 on average) were 29% off, and 100% had the right sign. So ωB97M-V missed our pass mark (tenfold, with differences under 50% off and 85% right in sign). No transition metal's rate was checked, nor the slowing at low pressure. These rates aren't in the simulation.", "Sc(N(CH3)2)3": {"fastest_at_400_°C": "Sc(N(CH3)2)3 → ScH(N(CH3)2)2 + CH3NCH2", "doubts": ["These are the rates of the route through single Sc(N(CH3)2)3 alone, and neither the vapour's rate nor a ceiling on it: at 300 °C it's mostly oligomers, which may decompose far faster by themselves."], "log10 of the calculated channels' forward rate per second at 200, 300 and 400 °C": {"ωB97M-V": [-8.9, -2.8, 1.4], "PBE0-D3(BJ)": [-10.2, -3.9, 0.6], "r²SCAN-D4": [-9.3, -3.1, 1.2], "ωB97M(2)": [-10.0, -3.7, 0.7], "CCSD(T)": [-9.9, -3.6, 0.8]}, "notes_on_the_results": {"doubts": ["The splitting of Sc2(N(CH3)2)6 isn't counted as decomposition. In ωB97M-V, under 0.1% of the formula units in 10 Pa are single Sc(N(CH3)2)3 at 100 °C, and under 0.1% at 400 °C. The total lacks their reactions with each other, and the oligomers' own channels."]}}, "SiH4": {"fastest_at_400_°C": "SiH4 → SiH2 + H2", "doubts": ["This molecule is one of the check's. At 837 °C and high pressure, ωB97M-V's rate for single molecules is 7.4 times too slow."], "log10 of the calculated channels' forward rate per second at 200, 300 and 400 °C": {"ωB97M-V": [-13.9, -9.4, -6.3], "PBE0-D3(BJ)": [-14.8, -10.2, -6.9], "r²SCAN-D4": [-15.2, -10.5, -7.2], "ωB97M(2)": [-14.9, -10.2, -7.0], "CCSD(T)": [-14.4, -9.8, -6.7]}}}}, "simulated_growth": {"about": "Simulated every 25 °C. Growth is the metal's atoms a nm² in the last cycle, and counts from 0.15. It's unlimited, as in chemical vapour deposition, if it's over 30 or if a dose of the precursor by itself still deposits over a quarter as much after 200 to 1,900 s of it, on the shared steps, which lack any traps or routes that this cycle's add. That deposit may then still be changing, by tenfold or more. What one reactant deposits otherwise is named at about that share, and etching is a net loss of the metal. Such rates assume an endless supply of gas. Self-limited growth needn't be saturated, since the cycle may clear the residues that stop a reactant by itself. A window is where growth is self-limited, the metal's share of the deposit is within 9 at.% of the film's, the precursor doesn't go on depositing with its residues, and no foreign solid is named. One is named only if it's favoured at the end of every dose (in unlimited growth, of the precursor's), among the elements and the incomplete set of compounds, nearly all binary, that were calculated. The face also has to hold over one atom a nm² of each of its foreign elements, even if only in whole ligands, so a solid may be favoured within a window too. Of several, the one that gains most for each of its atoms is named, though another may be more stable. Wherever growth passed those tests as self-limited, up to five cycles were also run with the precursor's dose 100 times as long, and likewise with that of any co-reactant with Al or Zn. The precursor's part of a deposit is its metal, and that co-reactant's is all the rest. Unless that part was then under 4.5 atoms a nm², or under 7.5 times the usual growth, whole runs followed with the dose 10 and 100 times as long, and one that swings gives its mean. A rise from one length to the next is steep if each usual dose's length adds over 0.15 atoms a nm², and over a quarter of the usual growth. Growth doesn't count as self-limited where that part passes 45 atoms a nm² (80 for the precursor on a metal, with a co-reactant of Si or B, or with one of Al or Zn where the precursor alone deposits under 0.15) with or after a steep rise, even if it then levels off. Where the hundredfold dose gave under 45, but over 13.5 and over 22.5 times the usual growth, a dose 1,000 times as long was run too, which counts only if its own rise is steep. All those runs start from the clean face, which a longer dose can poison sooner, so a rise can be missed. The amounts are given up to 400 °C, and not for the further runs. All four functionals put every checked deposition from a halide, a carbonyl or RuO4 too far uphill, by about half of its enthalpy's mean size, so a lack of growth, or etching, may be false even where they agree.", "doubt": "Any metal from the precursor by itself grows at this compound face's rates, though it would soon cover the face, so such growth may be false. The precursor's carbon has no sink in the model's main runs, so any that stays shuts the face, and limits the growth by assumption. A lack of deposition by the precursor alone, or a window's upper end, is therefore no sign that it's stable. In the other limit, if its carbon can also become graphite with no barrier, which may be too easy, the precursor alone first goes on depositing at 425 °C in rev-vdW-DF2. Only bare C atoms and chains become graphite, so any other fragments can jam the face, and delay that by over 100 K.", "rev-vdW-DF2": {"outcomes": {"50 to 400 °C": "no growth of ScSi, with solid SiC favoured", "425 to 450 °C": "no growth of ScSi, with solid SiC favoured; the precursor by itself deposits more if its residues can form Sc2C3", "475 °C": "growth, with solid SiC favoured; the deposit rises steeply with a longer dose of Sc(N(CH3)2)3, to several layers; the precursor by itself deposits more if its residues can form Sc2C3", "500 °C": "unlimited growth, with solid SiC favoured; the precursor by itself deposits more if its residues can form Sc2C3", "525 °C": "unlimited growth, with solid C favoured; the precursor by itself deposits more if its residues can form ScN", "550 °C": "unlimited growth, with solid C favoured; the precursor by itself deposits more if its residues can form Sc4C3", "575 to 650 °C": "unlimited growth, with solid ScN favoured; the precursor by itself deposits more if its residues can form Sc2C"}, "°C": [100, 150, 200, 250, 300, 350, 400], "Sc in a cycle": [0, 0, 0, 0, 0, 0.017, 0.041], "Si in a cycle": [0, 0, 0, 0, 0, 0.017, 0.041], "Sc from the precursor alone, with no sink for its carbon": [0, 0, 0, 0, 0, 0.0077, 0.043], "the same if its residues can form solids": [0, 0, 0, 0, 0, 0.0078, 0.1], "Sc from the precursor alone, if its residues can form solids, and its carbon graphite, with no barrier": [0, 0, 0, 0, 0, 0.0078, 0.13], "still_changing_in_the_last_cycle": "375 to 450 °C", "earlier_cycles_that_did_grow_where_the_last_doesn't,_if_ten_or_more": {"400 °C": 18}, "C left in broken ligands by its first dose": [3.0, 3.0, 3.0, 3.0, 3.4, 4.5, 4.3], "at_400_°C_where_the_cycles_give_no_growth": {"left_on_each_nm2": {"Si*": 20, "C2*": 5.6, "N*": 2.3, "Sc(CH3NCH2)(N(CH3)2)*": 0.18}, "most_limiting_step": "None was confirmed. Making Sc(CH3NCH2)(N(CH3)2)* → Sc(N(CH3)2)* + CH3NCH2* ten times faster both ways raises the growth a few cycles later from 0.039 to 0.088, the most of 27 tried that pile up no residue, but that gain fades. Over the last 20 of 200 more cycles the mean growth is 0.025 with that haste, and 0.021 without. No other step was followed so long."}}, "r²SCAN+rVV10": {"outcomes": {"50 °C": "no growth of ScSi", "75 to 475 °C": "no growth of ScSi, with solid SiC favoured", "500 to 550 °C": "no growth of ScSi, with solid SiC favoured; the precursor by itself deposits more if its residues can form Sc2C3", "575 °C": "growth, with solid SiC favoured; the deposit rises steeply with a longer dose of Sc(N(CH3)2)3, to several layers; the precursor by itself deposits more if its residues can form Sc2C3", "600 °C": "unlimited growth, with solid SiC favoured; the precursor by itself deposits more if its residues can form ScN", "625 °C": "unlimited growth, with solid C favoured; the precursor by itself deposits more if its residues can form Sc4C3", "650 °C": "unlimited growth, with solid ScN favoured; the precursor by itself deposits more if its residues can form Sc2C"}, "°C": [100, 150, 200, 250, 300, 350, 400], "Sc in a cycle": [0, 0, 0, 0, 0, 0, 0.014], "Si in a cycle": [0, 0, 0, 0, 0, 0, 0.014], "Sc from the precursor alone, with no sink for its carbon": [0, 0, 0, 0, 0, 0, 0.0054], "Sc from the precursor alone, if its residues can form solids, and its carbon graphite, with no barrier": [0, 0, 0, 0, 0, 0, 0.0055], "still_changing_in_the_last_cycle": "500 to 550 °C", "C left in broken ligands by its first dose": [3.0, 3.0, 3.0, 3.0, 3.1, 3.8, 4.3], "at_400_°C_where_the_cycles_give_no_growth": {"left_on_each_nm2": {"Si*": 19, "Sc(CH3NCH2)(N(CH3)2)*": 1.6, "C2*": 1.1, "N*": 0.73}}}, "optB88-vdW": {"outcomes": {"50 to 375 °C": "no growth of ScSi, with solid SiC favoured", "400 to 450 °C": "unlimited growth, with solid SiC favoured", "475 to 500 °C": "unlimited growth, with solid SiC favoured; the precursor by itself deposits more if its residues can form Sc2C3", "525 °C": "unlimited growth, with solid C favoured; the precursor by itself deposits more if its residues can form ScN", "550 °C": "unlimited growth, with solid C favoured; the precursor by itself deposits more if its residues can form Sc4C3", "575 °C": "unlimited growth, with solid ScN favoured; the precursor by itself deposits more if its residues can form Sc4C3", "600 °C": "unlimited growth, with solid ScN favoured; a dose converts or removes nearly all of the main solid within reach, so the amounts may depend on that assumed depth; the precursor by itself deposits more if its residues can form Sc4C3", "625 to 650 °C": "unlimited growth, with solid ScN favoured; the precursor by itself deposits more if its residues can form Sc4C3"}, "°C": [100, 150, 200, 250, 300, 350, 400], "Sc in a cycle": [0, 0, 0, 0, 0, 0.027, 0.22], "Si in a cycle": [0, 0, 0, 0, 0, 0.027, 0.22], "Sc from the precursor alone, with no sink for its carbon": [0, 0, 0, 0, 0, 0.011, 0.11], "Sc from the precursor alone, if its residues can form solids, and its carbon graphite, with no barrier": [0, 0, 0, 0, 0, 0.011, 0.18], "C left in broken ligands by its first dose": [3.0, 3.0, 3.0, 3.0, 3.2, 4.5, 4.5], "at_375_°C_where_the_cycles_give_no_growth": {"left_on_each_nm2": {"Si*": 18, "C2*": 1.8, "N*": 1.4, "Sc(CH3NCH2)(N(CH3)2)*": 1.2}, "most_limiting_step": "Sc(CH3NCH2)(N(CH3)2)* → Sc(N(CH3)2)* + CH3NCH2*, in the dose and purge of SiH4. Its barrier on the bare face is 2.04 eV. Made ten times faster both ways, it raises the growth a few cycles later from 0.092 to 0.34, the most of 26 tried that pile up no residue. Over the last 20 of 200 more cycles the mean growth is 0.24 with that haste, and 0.083 without."}}, "RPBE": {"outcomes": {"50 to 75 °C": "no growth of ScSi", "100 to 150 °C": "no growth of ScSi, with solid SiC favoured", "175 to 225 °C": "no growth of ScSi, with solid C favoured", "250 to 375 °C": "no growth of ScSi, with solid SiC favoured", "400 to 450 °C": "unlimited growth, with solid SiC favoured", "475 to 525 °C": "unlimited growth, with solid C favoured", "550 to 575 °C": "unlimited growth, with solid ScN favoured", "600 to 625 °C": "unlimited growth, with solid ScN favoured; the precursor by itself deposits more if its residues can form Sc2C", "650 °C": "unlimited growth, with solid Sc4C3 favoured; the precursor by itself deposits more if its residues can form Sc2C"}, "°C": [100, 150, 200, 250, 300, 350, 400], "Sc in a cycle": [0, 0, 0, 0, 0, 0.026, 0.41], "Si in a cycle": [0, 0, 0, 0, 0, 0.026, 0.41], "Sc from the precursor alone, with no sink for its carbon": [0, 0, 0, 0, 0, 0.0083, 0.14], "Sc from the precursor alone, if its residues can form solids, and its carbon graphite, with no barrier": [0, 0, 0, 0, 0, 0.0083, 0.14], "C left in broken ligands by its first dose": [3.0, 3.0, 3.1, 3.4, 4.1, 4.1, 3.9], "at_375_°C_where_the_cycles_give_no_growth": {"left_on_each_nm2": {"Si*": 15, "Sc(CH3NCH2)(N(CH3)2)*": 1.9}, "most_limiting_step": "Sc(CH3NCH2)(N(CH3)2)* → Sc(N(CH3)2)* + CH3NCH2*, in the dose and purge of SiH4. Its barrier on the bare face is 2.05 eV. Made ten times faster both ways, it raises the growth a few cycles later from 0.11 to 0.88, the most of 17 tried that pile up no residue. Over the last 20 of 200 more cycles the mean growth is 0.88 with that haste, and 0.11 without."}}, "rev-vdW-DF2, if every adsorbate crowds every other": {"50 to 75 °C": "no growth of ScSi", "100 °C": "no growth of ScSi, with solid SiC favoured", "125 to 275 °C": "no growth of ScSi", "300 to 350 °C": "no growth of ScSi, with solid SiC favoured", "375 to 400 °C": "no growth of ScSi", "425 to 475 °C": "no growth of ScSi; the precursor by itself deposits more if its residues can form Sc2C3", "500 °C": "no growth of ScSi; the precursor by itself deposits more if its residues can form ScN", "525 °C": "no growth of ScSi; the precursor by itself deposits more if its residues can form Sc4C3", "550 to 650 °C": "no growth of ScSi"}}, "one_simulated_cycle": {"about": "Cycle 100 of rev-vdW-DF2's simulation at 475 °C, on each nm². Only the largest amounts are given.", "doses": [{"dose": "Sc(N(CH3)2)3", "gases_given_off_less_taken_up": {"H2(g)": 1.4, "CH3NCH2(g)": 1.1, "Sc(N(CH3)2)3(g)": -0.34, "HCN(g)": 0.25, "C2H2(g)": 0.19, "[Sc(N(CH3)2)3]2(g)": -0.11, "N2(g)": 0.017}, "left_after_its_purge": {"Si*": 19, "C2*": 5.9, "N*": 1.3, "C*": 0.15, "Sc(CH3NCH2)(N(CH3)2)*": 0.068}, "change_in_solids": {"ScSi(s)": 0.49}}, {"dose": "SiH4", "gases_given_off_less_taken_up": {"H2(g)": 1.2, "SiH4(g)": -0.55, "HCN(g)": 0.13, "C2H2(g)": 0.1, "CH3NCH2(g)": 0.041, "N2(g)": 0.032}, "left_after_its_purge": {"Si*": 20, "C2*": 5.9, "N*": 1.2, "C*": 0.064}, "change_in_solids": {"ScSi(s)": 0.068}}]}, "simulated_window_up_to_400_°C": {"rev-vdW-DF2": "none", "r²SCAN+rVV10": "none", "optB88-vdW": "none", "RPBE": "none", "agreement": "No functional has one.", "rev-vdW-DF2, if every adsorbate crowds every other": "none"}}